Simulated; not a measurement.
{"formula": "Ca2UMoO6", "space_group": "R3", "property": "electric field gradients and quadrupole couplings", "method": {"name": "r²SCAN+U (U = 1 eV on uranium and 2.7 eV on Mo)", "program": "dft", "known_error": "In our tests on 74 crystals, none a known magnet or with a U, 83 quadrupole couplings lay typically 10% from the measured ones, but small ones can be far off, and in four salts with nearly degenerate d orbitals Fe's Mössbauer splittings were mostly 1.6 to 3 times too large."}, "notes": ["The gradients are for atoms at rest. Vzz is the tensor's principal value of largest size. A coupling is the size of eQVzz/h, for the isotope's tabulated quadrupole moment Q (Stone, IAEA, INDC(NDS)-0833, 2021). A site's number counts its element's sites in the structure's order.", "Spin–orbit coupling is left out, which can move the gradients at and beside U. In our tests it moved some heavy elements' by next to nothing, and Bi's in Bi₂Se₃ by over half.", "The gradients are those of the magnetic state, whose order, uneven filling of the orbitals or slight distortion can give a site a gradient or an asymmetry that the structure's symmetry forbids. Where it makes a site's atoms differ, the largest is given. An NQR line leaves out the hyperfine field of that order, which would split it.", "The remaining notes are on the crystal's structure and ground state.", "The ground state's moments on uranium are the spins alone, without the orbital moments that spin–orbit coupling brings. The real moments on uranium, and their order, may be quite different, or they may vanish.", "The gap in r²SCAN+U may be too narrow, but a U on Mo or W can also open a gap in a crystal that is really a metal.", "r²SCAN+U can choose the wrong magnetic order, or give one to a crystal that really has none."], "caution": "The crystal's structure or ground state is in some doubt; see the notes after the results.", "values": {"sites": {"Ca1": {"Vzz_1e21_V_per_m2": 3.16, "asymmetry": 0.0, "isotope": "43Ca", "quadrupole_coupling_size_MHz": 3.12, "highest_NQR_line_MHz": 0.668}, "Ca2": {"Vzz_1e21_V_per_m2": 3.3, "asymmetry": 0.0, "isotope": "43Ca", "quadrupole_coupling_size_MHz": 3.26, "highest_NQR_line_MHz": 0.698}, "U": {"Vzz_1e21_V_per_m2": null}, "Mo": {"Vzz_1e21_V_per_m2": 0.74, "asymmetry": 0.0, "isotope": "95Mo", "quadrupole_coupling_size_MHz": 0.393, "highest_NQR_line_MHz": 0.118}, "O1": {"Vzz_1e21_V_per_m2": 2.48, "asymmetry": 0.38, "Vzz_axis": "towards a neighbouring Mo", "isotope": "17O", "quadrupole_coupling_size_MHz": 1.53, "highest_NQR_line_MHz": 0.448}, "O2": {"Vzz_1e21_V_per_m2": 2.73, "asymmetry": 0.34, "Vzz_axis": "towards a neighbouring Mo", "isotope": "17O", "quadrupole_coupling_size_MHz": 1.69, "highest_NQR_line_MHz": 0.496}}}, "structure": {"cell": {"a": 5.739, "c": 14.499}, "sites": [["Ca", "3a", 0, 0, 0], ["Ca", "3a", 0, 0, 0.4994], ["U", "3a", 0, 0, 0.7214], ["Mo", "3a", 0, 0, 0.2201], ["O", "9b", 0.07, 0.3528, 0.7955], ["O", "9b", 0.0675, 0.7178, 0.2949]], "relaxed_in": "r²SCAN+U (U = 1 eV on uranium and 2.7 eV on Mo)", "starting_structure": "a calculated one from the Alexandria database"}, "ground_state": {"method": "r²SCAN+U", "program": "dft", "energy_above_hull_meV_per_atom": 23, "magnetic_order": "ferromagnetic"}, "notes_on_the_results": {"notes": ["In 10²¹ V/m², Vzz comes out as +9.18 (asymmetry 0.00) at U. That isn't given as a value, since the f shell may be partly filled, and this calculation can't be relied on for which of its orbitals are filled.", "By Löwdin's projections, O1's p orbital along the axis of Vzz holds 1.59 electrons, and the two across it 1.67 each on average; O2's p orbital along the axis of Vzz holds 1.59 electrons, and the two across it 1.67 each on average. These counts move charge from anions to cations, so they compare only between sites with like neighbours, and to about 0.03 electron. In our tests an imbalance of under 0.2 electron followed the gradient poorly.", "The remaining notes are on the crystal's structure and ground state.", "The crystal lies 23 meV per atom above another structure of this formula, one from our own calculations in space group P2_1/c.", "The electrons with a U may settle in several states, and this is the lowest that a search found in this cell."]}, "run_times": {"this_property": ["r²SCAN+U single point with electric field gradients (10 atoms, 8×8×8 k-mesh, spin-polarised): 35 s on 16 vCPUs (Intel Xeon).", "r²SCAN+U single point (10 atoms, 8×8×8 k-mesh, spin-polarised): 44 s on 16 vCPUs (Intel Xeon).", "Together these used 21 vCPU-minutes."]}}